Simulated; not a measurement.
{"formula": "Mn2B", "space_group": "I4/mcm", "property": "relaxed structure and ground state", "method": {"name": "PBEsol", "program": "VASP 6.6.1", "in_general": "The crystal is relaxed with density functional theory in VASP, a plane-wave PAW code, using PBEsol, a GGA functional, with spin. DFT starts from a learned potential's guess (PET-MAD or PET-OMat) where that lies near the starting structure, and from the starting structure too where the guess goes far. A few collinear magnetic orders are tried wherever a moment survives, and the relaxation keeps the starting symmetry unless such an order lowers it. All this is at 0 K, for perfectly ordered crystals, without zero-point energy, spin–orbit coupling, a Hubbard U or long-range dispersion forces. VASP gives the energies, forces and stresses, and our own optimiser moves the atoms and the cell, with the stress corrected for the finite cutoff."}, "values": {"volume_Å3_per_atom": 8.53, "density_g_per_cm3": 7.83, "formation_energy_eV_per_atom": -0.44, "band_gap_eV": 0.0, "magnetic_order": "antiferromagnetic", "net_spin_moment_μB_per_formula_unit": 0.0, "largest_atomic_spin_moment_μB": 0.56}, "structure": {"cell": {"a": 5.013, "c": 4.073}, "sites": [["Mn", "8h", 0.1588, 0.6588, 0], ["B", "4a", 0, 0, 0.25]], "relaxed_in": "PBEsol", "starting_structure": "a measured one from the Crystallography Open Database", "before_relaxation": {"space_group": "I4/mcm", "cell": {"a": 5.148, "c": 4.208}, "sites": [["Mn", "8h", 0.163, 0.663, 0], ["B", "4a", 0, 0, 0.25]]}}, "measured": ["Measured at an unlisted temperature: a = 5.148 Å and c = 4.208 Å (Acta Chemica Scandinavica, 1950; COD 1511237). The relaxed volume is 8.2% smaller. In the measured cell, the relaxed fractional coordinates put every atom within 0.04 Å of its measured place."], "notes_on_the_results": {"notes": ["Relaxed Mn₂B: space group I4/mcm, 6 atoms in the primitive cell, 8.53 Å³ per atom, 7.83 g/cm³", "Neighbours: Mn has 4 B at 2.14 Å and 11 Mn at 2.25 to 2.67 Å. B has 2 B at 2.04 Å and 8 Mn at 2.14 Å.", "Formation energy: −0.440 eV per atom, from α-Mn (space group I-43m, taken as ferrimagnetic, unlike the real metal) and α-rhombohedral B (space group R-3m).", "Magnetism: undecided, since the lowest states are too close to rank with confidence. The results here are for one of them, which is antiferromagnetic, with no net moment. Spins are opposed in all of the Mn–Mn pairs at 2.25 Å and in all at 2.41 Å. The spins form alternating (110) layers, 1.3 to 2.3 Å apart. The moments within atomic spheres, whose radii are about 0.4 of each atom's shortest bond and so grow with it, are Mn ±0.56 and 0.00 μB. DFT often gives a metal weak moments that the real one lacks, so these may not be real.", "This is the lowest state found from 17 collinear starts. On the structure relaxed from parallel spins, rougher runs with fewer k-points give the states these energies in meV per magnetic atom, by the share of Mn–Mn pairs that are opposed: this order (all at 2.25 Å), −1.8; all at 2.25 Å and half at 2.58 Å, −1.6; no moments, 0. With each relaxed and with the full k-points, this state lies 2.6 meV per magnetic atom below the state without moments. The atoms that count as magnetic here are half of the Mn.", "Band gap (PBEsol): none, so it is a metal. The density of states at the Fermi level, averaged over about 0.1 eV, is 0.63 per eV per atom."]}, "run_times": {"this_calculation": ["VASP, PBEsol single point, 21 runs: from 18 s (6 atoms, 8×8×8 k-mesh, light settings) to 2.4 min (12 atoms, 256 k-points, spin-polarised, light settings) on 16 vCPUs, summing to 26 min.", "The learned potential PET-OMat, finite-difference Hessian to precondition DFT's relaxation, 8 runs (6 atoms): 6 to 10 s each on 4 vCPUs (AMD EPYC), summing to 60 s.", "VASP, PBEsol relaxation, 8 runs (6 atoms): from 49 s (360 k-points, 4 steps) to 4.3 min (864 k-points, spin-polarised, 3 steps) on 16 vCPUs, summing to 20 min.", "VASP, PBEsol single point with band energies (6 atoms, 864 k-points, bands at 367 k-points, spin-polarised): 2.1 min on 16 vCPUs (Intel Xeon).", "Together these used 13 vCPU-hours."]}}